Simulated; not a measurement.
{"formula": "Tl2Ag2Se3S", "space_group": "C2", "property": "electric field gradients and quadrupole couplings", "method": {"name": "r²SCAN+rVV10", "program": "dft", "known_error": "In our tests on 74 crystals, 83 quadrupole couplings of various elements lay typically 10% from the measured ones, and within 25% four times in five, though small ones can be far off."}, "notes": ["The gradients are for atoms at rest. Vzz is the tensor's principal value of largest size. A coupling is the size of eQVzz/h, for the isotope's tabulated quadrupole moment Q (Stone, IAEA, INDC(NDS)-0833, 2021). A site's number counts its element's sites in the structure's order.", "Spin–orbit coupling is left out, which can move the gradients at and beside Tl. In our tests it moved some heavy elements' by next to nothing, and Bi's in Bi₂Se₃ by over half.", "We haven't compared a gradient at Tl with measurement, so the known error doesn't cover it.", "The remaining notes are on the crystal's structure and ground state.", "r²SCAN+rVV10 puts Cu's and Ag's filled d levels too high, so such a compound's gap is typically 0.6 to 1.1 eV too narrow, and can close."], "caution": "Some of these results are doubtful; see the notes after them.", "values": {"sites": {"Tl": {"Vzz_1e21_V_per_m2": 4.12, "asymmetry": 0.39}, "Ag": {"Vzz_1e21_V_per_m2": -5.32, "asymmetry": 0.99}, "Se1": {"Vzz_1e21_V_per_m2": -21.0, "asymmetry": 0.58}, "Se2": {"Vzz_1e21_V_per_m2": -20.1, "asymmetry": 0.61}, "S": {"Vzz_1e21_V_per_m2": -8.36, "asymmetry": 0.71, "Vzz_axis": "at 42° to its shortest bond (to Ag)", "isotope": "33S", "quadrupole_coupling_size_MHz": 14.0, "highest_NQR_line_MHz": 7.58}}}, "structure": {"cell": {"a": 13.39, "b": 6.126, "c": 6.019, "beta": 116.51}, "sites": [["Tl", "4c", 0.1262, 0, 0.3696], ["Ag", "4c", 0.115, 0.5022, 0.8202], ["Se", "2a", 0, 0.7318, 0], ["Se", "4c", 0.256, 0.7673, 0.7724], ["S", "2b", 0, 0.2339, 0.5]], "relaxed_in": "r²SCAN+rVV10", "starting_structure": "a calculated one from the Open Quantum Materials Database"}, "ground_state": {"method": "r²SCAN+rVV10", "program": "dft", "energy_above_hull_meV_per_atom": 29, "magnetic_order": "none"}, "notes_on_the_results": {"notes": ["By Löwdin's projections, S's p orbital along the axis of Vzz holds 1.73 electrons, and the two across it 1.49 each on average. These counts move charge from anions to cations, so they compare only between sites with like neighbours, and to about 0.03 electron. In our tests such counts followed large changes of a gradient, but not always those of about 10%.", "At Tl, Ag, Se1 and Se2, a coarser mesh of k-points may change the gradient by up to a quarter, or by 0.04 × 10²¹ V/m² where it is small.", "Where the asymmetry is near 1, Vzz's sign and axis say little."]}, "run_times": {"this_property": ["r²SCAN+rVV10 single point with electric field gradients, 2 runs (8 atoms): 37 s (864 k-points) and 95 s (1,920 k-points) on 16 vCPUs (Intel Xeon).", "r²SCAN+rVV10 single point (8 atoms, 432 k-points): 34 s on 16 vCPUs (Intel Xeon).", "Together these used 44 vCPU-minutes."]}}